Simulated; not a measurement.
{"formula": "YbAl2Cl8", "space_group": "I4_1/acd", "property": "band gap under pressure", "method": {"name": "r²SCAN+rVV10, from cells of slightly less and more volume with the shape and atoms relaxed, at 0 K", "program": "dft", "known_error": "In our tests of r²SCAN on nine mostly stiff crystals without moments, the gap's dE/d ln V was on average 1.0 eV from the measured one and its dE/dP 7 meV per GPa, though a soft crystal's error per GPa can be many times that."}, "notes": ["The slopes leave out spin–orbit coupling, which can change them.", "The remaining notes are on the crystal's structure and ground state.", "A real form can lie above another if it is made at high pressure or temperature. DFT can also misrank two forms, as r²SCAN puts rutile above anatase, and hcp Co above bcc.", "r²SCAN binds trivalent Yb too weakly, by about 0.6 eV for each Yb atom beyond its usual error, and divalent YbCl₂ by 0.4, in our tests against measurement.", "r²SCAN puts ytterbium's filled 4f states too high, so the real gap may be much wider than r²SCAN's.", "With spin–orbit coupling a gap in r²SCAN+rVV10 is usually too narrow, so it needn't be nearer the real one than the gap without."], "caution": "Some of these results are doubtful; see the notes after them.", "values": {"gap_slope_with_pressure_meV_per_GPa": 50.0, "gap_slope_with_log_volume_eV": -0.8, "least_direct_gap_slope_with_log_volume_eV": -0.8, "hydrostatic_bulk_modulus_GPa": 15.9}, "structure": {"origin_choice": 2, "cell": {"a": 11.254, "c": 19.434}, "sites": [["Yb", "8a", 0, 0.25, 0.375], ["Al", "16e", 0.0243, 0, 0.25], ["Cl", "32g", 0.0873, 0.0281, 0.8385], ["Cl", "32g", 0.0906, 0.1231, 0.0055]], "relaxed_in": "r²SCAN+rVV10", "starting_structure": "a calculated one from the Materials Project"}, "ground_state": {"method": "r²SCAN+rVV10", "program": "dft", "energy_above_hull_meV_per_atom": 28, "band_gap_eV": 1.52, "band_gap_with_spin_orbit_eV": 0.95, "magnetic_order": "none"}, "notes_on_the_results": {"notes": ["With 2% less and more volume (steps of 0.02 in ln V), and the shape and atoms relaxed, the pressure changes by +0.33 and −0.30 GPa, which is a bulk modulus of 15.9 GPa. Each 1% of volume changes a by 0.30% and c by 0.40%.", "The r²SCAN+rVV10 gap changes by +18 meV when squeezed and by −14 meV when stretched, so dE/d ln V is −0.80 eV and dE/dP is 50.0 meV per GPa.", "The gap stays direct, so the least direct gap has nearly the same slope.", "A slope of under 1 eV in the volume is within the method's error, so even its sign is unsure.", "The remaining notes are on the crystal's structure and ground state.", "Another structure of this formula, one built by analogy with a form of EuAl₂Cl₈, in space group P2/c, lies 9 meV per atom below the crystal.", "The ground state's band edges weren't searched for again with spin–orbit coupling, so its gap with that may be too wide."]}, "run_times": {"this_property": ["r²SCAN+rVV10 relaxation in a fixed cell, 7 runs (44 atoms, 32 k-points): from 22 s to 45 s (both of those: 3 steps) on 16 vCPUs (AMD EPYC), summing to 4.2 min.", "r²SCAN+rVV10 single point with band energies, 3 runs (44 atoms, 2×2×2 k-mesh, bands at 10 k-points): 13 to 18 s each on 16 vCPUs, summing to 48 s.", "Together these used 79 vCPU-minutes."]}}